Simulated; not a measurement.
{"formula": "Cu2In2SiS6", "space_group": "Cc", "property": "Bader charges", "method": {"name": "r²SCAN, with Bader's analysis of the density", "program": "our DFT code", "known_error": "In our tests on over 100 crystals, our DFT code's and VASP's mean charges of an element differed by 0.01 e in the median, and by about 0.3 e at most, in perchlorates, where our DFT code's match a calculation with all the electrons."}, "notes": ["Sites are numbered by element in the order of the structure's list, and are given only where an element's atoms differ by 0.05 e or more.", "A Bader charge is not an oxidation state: in a salt it's usually smaller, and in an alloy it also counts how the atoms share the space.", "Our own script averages the atoms' charges, and gives any maximum of the density on a bond between two like atoms of a non-metal or metalloid to those atoms.", "The remaining notes are on the crystal's structure and ground state.", "r²SCAN puts Cu's and Ag's filled d levels too high, so such a compound's gap is typically 0.6 to 1.1 eV too narrow, and can close."], "values": {"mean_charges_e": {"Cu": 0.57, "In": 1.32, "Si": 2.74, "S": -1.09}, "charges_of_unlike_sites_e": {"S1": -0.88, "S2": -1.17, "S3": -1.2, "S4": -1.17, "S5": -0.89, "S6": -1.22}, "mean_basin_volumes_Å3": {"Cu": 14.2, "In": 17.9, "Si": 5.2, "S": 26.5}}, "structure": {"cell": {"a": 11.919, "b": 6.812, "c": 12.011, "beta": 110.34}, "sites": [["Cu", "4a", 0, 0.1156, 0], ["Cu", "4a", 0.2008, 0.2714, 0.6548], ["In", "4a", 0.0167, 0.3814, 0.3053], ["In", "4a", 0.3416, 0.0711, 0.9984], ["Si", "4a", 0.267, 0.2407, 0.2401], ["S", "4a", 0.0196, 0.2276, 0.4967], ["S", "4a", 0.1906, 0.2607, 0.0536], ["S", "4a", 0.1947, 0.0119, 0.7912], ["S", "4a", 0.2143, 0.5, 0.3048], ["S", "4a", 0.3824, 0.2496, 0.6087], ["S", "4a", 0.4546, 0.242, 0.3069]], "relaxed_in": "r²SCAN", "starting_structure": "a calculated one from the Materials Project"}, "ground_state": {"method": "r²SCAN", "program": "our DFT code", "energy_above_hull_meV_per_atom": 47, "magnetic_order": "none"}, "run_times": {"this_property": ["Our DFT code, r²SCAN single point with Bader charges (22 atoms, 98 k-points): 28 s on 16 vCPUs (AMD EPYC)."]}}